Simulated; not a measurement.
{"fragment": "Ru(tmm)(CO)3", "formula": "RuC7H6O3", "covered_by": "CO*, 15 in the cell, or 8.9 a nm²", "abbreviations": {"tmm": "trimethylenemethane, C4H6"}, "face": "Ru(10-15)", "about": "Part of a network of reactions for the thermal atomic layer deposition of Ru on itself. The slab was cut from the crystal at rev-vdW-DF2's lattice (a = 2.711, c = 4.276 Å), and is 7.2 Å thick, with its lowest 50% of atoms held. It has narrow (0001) terraces, between steps of both close-packed sorts. In rev-vdW-DF2's tests of this slab with Cl, CO and an adatom, a finer k-mesh than the energies' moved an energy of adsorption by up to 0.01 eV (0.6%), a wider cell (where the site was the same) by 0.01 eV (0.6%), and more held layers by 0.13 eV (7.0%), where the percentages are of those energies' mean size.", "method": "Plane-wave PAW DFT in our DFT code. rev-vdW-DF2 made the structures and vibrations, from starts that learned potentials proposed, and r²SCAN+rVV10, optB88-vdW and RPBE are single points on those structures. optB88-vdW is close kin to rev-vdW-DF2, so their agreement shows little. RPBE has no dispersion, so it binds large fragments too weakly, to the slab and to each other. A star marks what is adsorbed. Energies are electronic, with no zero-point energy unless they say so. PET-MAD ran with D3 dispersion. The slab is Ru100, with its lowest 50 atoms held, in a cell of 1.69 nm² by 27.5 Å, with a dipole correction. Its k-mesh is 2×2 shifted for structures and 2×2 shifted for energies, which are extrapolated from a Gaussian smearing of 0.2 eV. Each energy had a search for lower electronic states. rev-vdW-DF2's also tested for a magnet, and the other methods have spin only where it found one. In a bond or a structure the slab's atoms are marked (s) and the layer's (l), and z is from the slab's highest atom under the layer alone. Atoms count as bonded within 1.22 times the sum of their covalent radii plus 0.1 Å, and hollows of different stacking aren't told apart. Wavenumbers are with the slab held still, so by the reduced mass the stretch of a bond to one of its atoms is too low, by up to about half where that atom is much the lighter. The layer is held still too, so the stretch of a heavy atom's bond to one of its light atoms can be several times too low. The layer's copies are spectators, and whatever the equation names is added to them. Every structure has that same count, which stay whole on the slab but are arranged anew, and its energy is taken against the layer alone, as its own search arranged it, which needn't be the lowest way. What is added can squeeze the spectators into the rest of a small cell, which can cost more than on a wide face at this coverage. Only a metal atom that is added, bare or in a complex, may bond to spectators, and not if one of its ligands is their like. Any other bond to one counts as another species, and so as another step. Whether such a layer would form, or last at a process's temperature, isn't tested here.", "the_layer_alone_in_rev-vdW-DF2": {"copies_by_their_bonds": {"C to 2 Ru": 7, "C to 1 Ru": 3, "C to 3 Ru": 3, "C to 4 Ru; O to 1 Ru": 1, "C to 3 Ru; O to 1 Ru": 1}}, "known_errors": ["Against 9 binding energies of H, O and small molecules on Ru, Rh and Ir, derived from measurements, the mean absolute error was 0.33 eV (29% of the mean size) in rev-vdW-DF2, 0.49 (43%) in r²SCAN+rVV10, 0.33 (29%) in optB88-vdW and 0.29 (25%) in RPBE. In rev-vdW-DF2, all of them were too strong. RPBE's error is mostly that of NH₃ and two alkanes, which it binds too weakly or not at all. In rev-vdW-DF2, 7 differences between them of over 0.2 eV (0.61 on average) were 25% off, and 100% had the right sign. So rev-vdW-DF2 missed our pass mark (0.2 eV and 25%, with differences under 50% off and 85% right in sign). Trends between faces are barely tested. No measured case had a halogen, a precursor or a large ligand, or was on Mo or a compound.", "In all 26 whole reactions that were checked against tabulated enthalpies (of metal halides, carbonyls and RuO₄), all four methods put the way from the gaseous precursor to the film too far uphill, by a mean 1.6 to 1.9 eV a molecule (47% to 57% of the mean size). Their spread doesn't show this error, and how it's shared among the steps is unknown.", "That check is of clean faces. Among spectators only two values were checked, water's binding among O on Ru and CO's barrier to burning among O on Rh (with 0.44 of a layer, against the measured 0.5), and the mean absolute error was 0.18 eV (20% of the mean size) in rev-vdW-DF2, 0.33 (37%) in r²SCAN+rVV10, 0.18 (21%) in optB88-vdW and 0.27 (30%) in RPBE. These are too few for a pass.", "A lower arrangement may exist. A fragment that is no step's reactant has seldom had such a start.", "Of 161 random states and tops on covered faces, a search twice as long from another seed found one lower by over 0.1 eV for 29 (18%), by 1.12 eV at most, and only a higher one for 25. It found one for 1 of the 2 that had none.", "In 14 random cases with no spin in the narrower cells, VASP's r²SCAN+rVV10 gave the saddles' heights over their two ends within 0.008 eV of this program's on average (1.0% of their mean size), and 0.04 eV at worst."], "search": "The learned potential PET-MAD relaxed 56 starts, and then 32 changes to the lowest. The starts brought the free molecule down onto the layer or into a hole in it, or took its poses from the clean face, so a lower form may lie behind a barrier. Another learned potential relaxed the lowest again. DFT relaxed 5 of the proposed structures.", "reaction": "Ru(tmm)(CO)3(g) → Ru(tmm)(CO)3*", "its_energy_eV": {"covered": {"r²SCAN+rVV10": -3.65, "optB88-vdW": -2.52, "RPBE": 1.41, "signs": "differ, but only by RPBE's"}, "clean": {"rev-vdW-DF2": -4.77, "r²SCAN+rVV10": -5.42, "optB88-vdW": -4.58, "RPBE": -2.24}}, "rise_from_the_clean_face_eV": {"r²SCAN+rVV10": 1.77, "optB88-vdW": 2.06, "RPBE": 3.65, "signs": "agree"}, "entrance": "PET-MAD pressed the molecule through the layer onto the slab and lifted it off in several ways, and DFT relaxed only the highest point of the lowest one or two, with the height of its centre held and springs that keep its bonds from stretching far, which can raise it. A point whose layer then moved by over 0.8 Å is passed over, so the easiest way in may be lower. It lay 3.6 Å from the slab, and at 0.02 eV against the free molecule in rev-vdW-DF2. So no clear barrier over the gas was seen, but the potential may hide one further in. The layer moved by up to 0.3 Å in that relaxation, so a point further in may lie higher.", "in_rev-vdW-DF2": {"bonded": "Ru to 5 Ru; C to 1 Ru (×4); C to 2 Ru; O to 1 Ru", "bonded_on_the_clean_face": "Ru to 5 Ru; C to 1 Ru (×4); C to 2 Ru; O to 1 Ru", "bonds_to_the_slab_Å": {"Ru1–Ru(s)": [2.75, 2.76, 2.77, 2.79, 2.86], "C5–Ru(s)": [2.35], "C6–Ru(s)": [2.16], "C9–Ru(s)": [2.23], "C12–Ru(s)": [2.1], "C16–Ru(s)": [2.21, 2.21], "O17–Ru(s)": [2.17]}, "own_bonds_Å": {"Ru1–C2": 2.23, "C2–C5": 1.46, "C5–C6": 1.46, "C5–C9": 1.42, "Ru1–C12": 2.06, "C12–O13": 1.17, "Ru1–C14": 1.9, "C14–O15": 1.15, "Ru1–C16": 1.94, "C16–O17": 1.23}, "bader_charge_e": -0.55, "bader_charges_e": {"Ru1": 0.51, "C2": -0.11, "C5": -0.06, "C6": -0.19, "C9": -0.14, "C12": 0.76, "O13": -1.06, "C14": 0.98, "O15": -1.08, "C16": 0.5, "O17": -1.06}, "work_function_eV": {"the_layer_alone": 6.63, "with_it": 6.16}, "wavenumbers_cm-1": "94 99 115 117 130 143 150 157 167 227 250 300 315 335 351 380 388 406 422 427 444 469 476 490 499 553 567 642 747 814 870 920 945 982 1056 1076 1093 1301 1347 1389 1450 1462 1526 1835 2008 2897 3014 3039 3077 3086 3181", "to_the_nearest_spectators_Å": ["H11–O(l) 1.96", "C12–C(l) 2.68", "O17–O(l) 2.76"]}, "doubts": ["Some of these results are doubtful; see the notes after them."], "notes_on_the_results": {"doubts": ["In rev-vdW-DF2 1 of 5 starts of Ru(tmm)(CO)3* didn't stay as they were. The lowest of those became Ru(tmm)(CO)2* + CO*, 0.77 eV above the given state, which may be short-lived.", "On PET-MAD 10 of 64 starts of Ru(tmm)(CO)3* on the clean face broke up, so it may split as it lands. Its state is only the lowest that stayed whole."]}, "run_times": ["a search for a fragment's layers with the learned potential PET-MAD (170 atoms): 7,143 s on 16 vCPUs (AMD EPYC).", "anneals by molecular dynamics, and relaxations with a learned potential, and not DFT (130 atoms): 87 s on one shared H100.", "relaxations with a learned potential, and not DFT, 2 runs (130 to 147 atoms): 2 to 3 s each on one shared H100.", "rev-vdW-DF2 relaxation of a slab in our DFT code, 9 runs (130 to 147 atoms): 490 to 1,223 s each on 16 vCPUs (AMD EPYC, Intel Xeon).", "rev-vdW-DF2 single point on a slab in our DFT code, with a search for lower electronic states, 8 runs (130 to 147 atoms): 79 to 2,731 s each on 16 vCPUs (AMD EPYC, Intel Xeon).", "a search for a fragment's poses with the learned potential PET-MAD (117 atoms): 899 s on 16 vCPUs (AMD EPYC).", "a search for a fragment's poses among spectators with the learned potential PET-MAD (147 atoms): 1,918 s on 16 vCPUs (AMD EPYC).", "r²SCAN+rVV10 single point on a slab in our DFT code, with a search for lower electronic states, 4 runs (130 to 147 atoms): 375 to 611 s each on 16 vCPUs (AMD EPYC, Intel Xeon).", "optB88-vdW single point on a slab in our DFT code, with a search for lower electronic states, 4 runs (130 to 147 atoms): 96 to 270 s each on 16 vCPUs (AMD EPYC, Intel Xeon).", "RPBE single point on a slab in our DFT code, with a search for lower electronic states, 4 runs (130 to 147 atoms): 70 to 120 s each on 16 vCPUs (AMD EPYC, Intel Xeon).", "rev-vdW-DF2 force constants of an adsorbate by finite differences in our DFT code, 3 runs (147 atoms): 1,496 to 2,021 s each on 16 vCPUs (AMD EPYC).", "rev-vdW-DF2 relaxation with a molecule's height held in our DFT code, with the learned potential PET-MAD choosing the steps, 2 runs (147 atoms): 969 to 1,044 s each on 16 vCPUs (AMD EPYC)."]}